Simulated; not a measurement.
{"material": "amorphous SiO₂/largely crystalline HfO₂ with an oxide layer of 75% In and 25% Mg", "family": "dipole layers between amorphous silica and largely crystalline hafnia", "design": {"dopant": "Mg", "codopant": "In", "share": 75}, "added_cations_1e14_per_cm2": {"In": 5.44, "Mg": 1.81}, "method": "Learned potentials made this structure. NEP89 quenched the two films, and PET-MAD relaxed them, and then, with every mass set to 25 u, melted the middle of the stack at 5000 K, held it at 3200 K for 4.5 ps, cooled it to 1400 K in 9 ps and then to 100 K, and relaxed it. r²SCAN at 500 eV (PAW, Γ point, dipole correction) then relaxed it for up to 12 steps, towards 0.12 eV/Å. Atoms tagged 0 stayed where the potentials put them, and those tagged 2 moved as one body. The undoped stacks' and crystalline oxides' values were calculated beforehand in the DFT code, with the same PAW files. A threshold shift is the vacuum step of a blank, which is the same stack with a layer of HfO₂, less this stack's.", "check_against_measurements": "This method missed its check: for six elements, differences between mean shifts were 0.32 V off, where 0.25 was allowed and predicting no change gives 0.44. That supports a large change's direction, and not its size. The other quantities are unchecked. No measured shift was compared for In.", "limits": "There is no silicon channel, gate metal or fixed charge, and the layer was put at the interface by hand. The potentials have no explicit long-range electrostatics. PET-MAD's energies favour large dipoles more than r²SCAN's do, so it probably exaggerates differences between layers. The slab's free faces can set its gap. The melt's height is fixed by an assumed volume for each oxide, which the added thickness mostly repeats.", "note": "This is one small glass. Its step scatters from glass to glass by 0.6 to 1.2 V, depending on the layer, so only the mean of many is a prediction. A state's shares are as the DFT code divides it among the atoms, and another division would give other shares.", "zero_of_the_shifts": "The blank only adds HfO₂ to HfO₂, which should shift nothing, yet its vacuum step lies 0.26 ± 0.05 V from that of the stack with no layer, for an unknown cause. So the zero of these shifts is unsure by about that much, and those from the blank were mostly more negative than the measured ones.", "threshold_shift_of_all_cells_V": {"mean": -0.276, "standard_error": 0.065, "cells": 128, "mean_from_the_stack_with_no_layer": -0.012}, "r2SCAN": {"vacuum_step_hafnia_less_silica_eV": 0.02, "slab_gap_eV": 2.976, "highest_filled_state_shares": {"O": 0.96, "Si": 0.0, "Hf": 0.04, "In": 0.0, "Mg": 0.0}, "lowest_empty_state_shares": {"O": 0.55, "Si": 0.04, "Hf": 0.06, "In": 0.34, "Mg": 0.01}, "threshold_shift_V": -1.882, "largest_force_left_eV_per_angstrom": 0.07, "dopants": {"In": {"effective_coordination_number": 4.72, "oxygen_bond_angstrom": 2.135, "share_of_its_oxygens_on_Si": 0.29, "share_of_its_oxygens_on_Hf": 0.86}, "Mg": {"effective_coordination_number": 3.82, "oxygen_bond_angstrom": 2.007, "share_of_its_oxygens_on_Si": 0.12, "share_of_its_oxygens_on_Hf": 1.0}}, "Si_O_Si_bridges": 42, "oxygens_on_one_Si": 12, "O_O_bonds": 0}, "structure_from_the_learned_potentials": {"cell_angstrom": [10.5, 10.5, 29.0], "elements": "O O O O Si O Si O O O O O Si O O Si Si Si O Si Si O O O Si O Si O O Si O O O Si O O O O O Si Si O O Si O O O O O Si Si O O O O O O Si Si O Si O O O Si Si O O Si O O Si O Hf Hf O O O O O O O O O O O O Hf O O Hf Hf O O O Hf Hf O O Hf O Hf Hf O Hf Hf Hf Hf O O Hf O Hf O O O O O O O O O O Hf O O O O Hf Hf Hf Hf O O O O Hf O Hf O O Hf O O In Mg O O O O O In O In O Mg O In O O In O In", "tags": "0100111100100001010001101111000100100000111011001000101111110001101011012121122222111221122212221112111211211122221211112111212221121222222121111111111111111111111", "positions_angstrom": [[7.958, 3.794, 7.785], [6.362, 8.817, 10.166], [5.118, 6.359, 5.485], [9.864, 5.05, 6.234], [2.909, 9.663, 9.736], [1.166, 3.042, 10.167], [4.344, 3.653, 10.396], [0.071, 5.512, 12.294], [9.252, 0.925, 7.937], [0.346, 1.408, 5.804], [2.279, 6.343, 11.041], [6.62, 9.999, 7.799], [1.799, 3.466, 8.748], [5.679, 4.941, 7.574], [5.818, 0.955, 5.626], [3.811, 6.286, 11.621], [1.825, 1.175, 6.481], [6.607, 7.018, 14.091], [1.164, 7.209, 6.692], [4.845, 2.131, 6.177], [5.746, 4.946, 5.941], [5.895, 3.632, 9.846], [8.86, 2.68, 11.594], [1.703, 10.051, 6.487], [2.088, 1.919, 10.946], [8.914, 9.225, 17.114], [6.549, 7.406, 10.952], [9.743, 0.174, 10.736], [5.318, 7.782, 7.815], [0.31, 5.913, 7.266], [3.46, 8.271, 6.14], [3.681, 2.269, 11.092], [8.858, 8.914, 8.966], [5.643, 9.071, 8.748], [2.883, 9.049, 11.207], [2.117, 8.838, 8.566], [7.311, 4.863, 5.477], [4.976, 3.59, 5.425], [1.847, 2.175, 7.769], [2.095, 8.552, 6.967], [9.229, 7.427, 9.538], [3.827, 7.164, 12.96], [7.647, 0.873, 9.942], [9.296, 1.217, 6.307], [4.87, 3.715, 15.394], [3.343, 3.885, 9.133], [4.357, 10.012, 9.066], [9.771, 6.56, 8.292], [7.888, 6.778, 10.228], [6.4, 3.652, 8.258], [5.002, 7.804, 6.215], [8.697, 2.614, 5.731], [0.996, 7.996, 12.818], [8.28, 0.032, 5.758], [10.438, 7.58, 10.603], [0.666, 0.427, 16.156], [4.14, 4.668, 11.646], [8.847, 0.016, 9.224], [6.354, 3.996, 14.782], [7.866, 7.288, 15.066], [6.719, 10.214, 6.162], [3.318, 1.574, 5.903], [5.481, 2.404, 7.687], [1.192, 1.801, 12.279], [0.858, 6.781, 11.735], [8.514, 4.124, 6.289], [1.97, 0.514, 10.116], [6.064, 8.851, 5.537], [8.465, 1.18, 11.336], [6.809, 7.574, 12.545], [1.253, 4.799, 7.999], [6.82, 0.898, 13.871], [6.419, 2.305, 21.751], [9.561, 9.317, 19.184], [7.884, 2.302, 23.144], [7.645, 10.401, 19.155], [7.596, 3.937, 15.718], [1.166, 5.805, 21.754], [1.166, 9.309, 21.751], [1.169, 2.308, 21.761], [9.142, 9.318, 21.554], [3.93, 7.559, 23.51], [5.796, 6.426, 17.542], [2.986, 1.432, 15.824], [3.552, 4.031, 18.056], [6.736, 4.05, 23.573], [3.893, 9.319, 21.555], [1.008, 9.864, 12.176], [5.421, 7.922, 14.793], [3.928, 4.057, 23.521], [5.306, 7.553, 22.045], [7.889, 5.802, 23.143], [5.134, 0.579, 19.978], [1.491, 7.558, 23.563], [9.144, 2.306, 21.562], [5.3, 0.555, 22.043], [2.902, 4.239, 16.06], [9.079, 5.827, 17.344], [10.405, 10.477, 13.677], [0.05, 0.558, 22.046], [3.167, 9.131, 15.664], [3.893, 8.974, 13.825], [5.771, 9.333, 19.256], [6.742, 7.553, 23.569], [4.677, 5.731, 19.132], [7.374, 0.582, 17.252], [7.889, 9.307, 23.14], [4.506, 2.279, 19.043], [5.741, 1.619, 17.617], [1.039, 3.823, 16.849], [2.638, 5.805, 23.14], [6.416, 9.304, 21.755], [2.637, 2.306, 23.148], [9.176, 4.057, 23.517], [2.456, 3.242, 14.182], [1.484, 0.555, 23.572], [8.164, 7.575, 19.109], [2.644, 1.589, 18.598], [0.136, 7.595, 19.932], [3.098, 6.089, 15.882], [9.176, 0.554, 23.518], [6.301, 5.403, 13.948], [5.219, 3.964, 19.943], [7.691, 7.412, 17.102], [6.733, 0.555, 23.569], [10.221, 2.864, 14.535], [3.926, 0.558, 23.517], [1.488, 4.059, 23.575], [0.054, 7.558, 22.041], [2.372, 0.058, 17.234], [1.247, 1.474, 14.555], [0.052, 4.054, 22.049], [6.374, 2.528, 13.818], [9.143, 5.808, 21.557], [9.18, 7.559, 23.51], [3.896, 5.803, 21.557], [2.637, 9.31, 23.138], [3.893, 2.31, 21.563], [5.301, 4.051, 22.048], [0.115, 4.073, 19.774], [6.417, 5.801, 21.758], [9.19, 5.696, 19.394], [6.291, 9.109, 17.326], [2.992, 6.649, 18.752], [4.177, 2.04, 14.19], [9.59, 9.975, 15.397], [7.676, 0.45, 15.17], [1.026, 9.462, 18.345], [2.534, 0.023, 13.416], [8.818, 2.005, 17.47], [5.338, 7.517, 19.969], [9.5, 3.818, 16.373], [3.801, 9.275, 18.336], [4.181, 7.63, 16.729], [7.977, 4.228, 19.424], [1.626, 3.39, 18.675], [7.647, 0.502, 12.554], [10.361, 3.573, 12.606], [5.097, 6.727, 10.682], [5.29, 0.23, 13.825], [9.021, 2.408, 19.501], [10.174, 0.618, 19.923], [2.225, 8.338, 19.61]]}, "structure_after_r2SCAN": {"cell_angstrom": [10.5, 10.5, 29.0], "elements": "O O O O Si O Si O O O O O Si O O Si Si Si O Si Si O O O Si O Si O O Si O O O Si O O O O O Si Si O O Si O O O O O Si Si O O O O O O Si Si O Si O O O Si Si O O Si O O Si O Hf Hf O O O O O O O O O O O O Hf O O Hf Hf O O O Hf Hf O O Hf O Hf Hf O Hf Hf Hf Hf O O Hf O Hf O O O O O O O O O O Hf O O O O Hf Hf Hf Hf O O O O Hf O Hf O O Hf O O In Mg O O O O O In O In O Mg O In O O In O In", "tags": "0100111100100001010001101111000100100000111011001000101111110001101011012121122222111221122212221112111211211122221211112111212221121222222121111111111111111111111", "positions_angstrom": [[7.958, 3.794, 7.785], [6.315, 8.73, 10.171], [5.118, 6.359, 5.485], [9.864, 5.05, 6.234], [2.935, 9.613, 9.736], [1.19, 2.992, 10.163], [4.342, 3.542, 10.34], [0.111, 5.358, 12.196], [9.252, 0.925, 7.937], [0.346, 1.408, 5.804], [2.231, 6.254, 10.86], [6.62, 9.999, 7.799], [1.799, 3.466, 8.748], [5.679, 4.941, 7.574], [5.818, 0.955, 5.626], [3.76, 6.145, 11.445], [1.825, 1.175, 6.481], [6.594, 6.608, 13.94], [1.164, 7.209, 6.692], [4.845, 2.131, 6.177], [5.746, 4.946, 5.941], [5.908, 3.587, 9.836], [8.806, 2.58, 11.654], [1.703, 10.051, 6.487], [2.084, 1.826, 10.922], [9.069, 8.624, 16.909], [6.488, 7.244, 10.83], [9.768, 0.158, 10.676], [5.318, 7.782, 7.815], [0.31, 5.913, 7.266], [3.46, 8.271, 6.14], [3.689, 2.145, 10.993], [8.858, 8.914, 8.966], [5.643, 9.071, 8.748], [2.957, 8.942, 11.172], [2.117, 8.838, 8.566], [7.311, 4.863, 5.477], [4.976, 3.59, 5.425], [1.847, 2.175, 7.769], [2.095, 8.552, 6.967], [9.199, 7.414, 9.523], [3.801, 6.934, 12.818], [7.638, 0.838, 9.917], [9.296, 1.217, 6.307], [4.932, 3.314, 15.323], [3.358, 3.845, 9.08], [4.357, 10.012, 9.066], [9.771, 6.56, 8.292], [7.84, 6.698, 10.072], [6.4, 3.652, 8.258], [5.002, 7.804, 6.215], [8.697, 2.614, 5.731], [1.094, 7.842, 12.775], [8.28, 0.032, 5.758], [10.37, 7.544, 10.643], [0.764, -0.02, 16.069], [4.077, 4.547, 11.569], [8.857, 0.008, 9.213], [6.398, 3.623, 14.697], [7.894, 6.825, 14.865], [6.719, 10.214, 6.162], [3.318, 1.574, 5.903], [5.481, 2.404, 7.687], [1.196, 1.65, 12.243], [0.86, 6.663, 11.676], [8.514, 4.124, 6.289], [1.96, 0.418, 10.103], [6.064, 8.851, 5.537], [8.465, 1.085, 11.322], [6.769, 7.23, 12.416], [1.253, 4.799, 7.999], [6.881, 0.51, 13.788], [6.682, 1.642, 21.53], [9.744, 8.688, 18.968], [8.147, 1.64, 22.923], [7.836, 9.787, 18.968], [7.642, 3.668, 15.633], [1.429, 5.142, 21.533], [1.43, 8.647, 21.53], [1.432, 1.645, 21.54], [9.405, 8.655, 21.332], [4.194, 6.896, 23.289], [5.956, 5.84, 17.306], [3.065, 1.052, 15.776], [3.674, 3.444, 17.938], [7.0, 3.388, 23.352], [4.157, 8.656, 21.334], [1.031, 9.721, 12.113], [5.425, 7.524, 14.64], [4.192, 3.394, 23.3], [5.57, 6.89, 21.823], [8.152, 5.139, 22.922], [5.366, -0.049, 19.775], [1.755, 6.895, 23.342], [9.408, 1.643, 21.341], [5.564, -0.108, 21.822], [2.986, 3.81, 15.992], [9.342, 5.335, 17.14], [10.429, 10.266, 13.597], [0.314, -0.105, 21.825], [3.228, 8.713, 15.54], [3.905, 8.694, 13.712], [5.962, 8.686, 19.084], [7.005, 6.89, 23.348], [4.869, 5.099, 18.928], [7.472, -0.008, 17.094], [8.152, 8.644, 22.919], [4.675, 1.651, 18.913], [5.843, 1.018, 17.413], [1.145, 3.132, 16.679], [2.902, 5.142, 22.919], [6.679, 8.642, 21.533], [2.9, 1.644, 22.927], [9.439, 3.394, 23.296], [2.543, 2.897, 14.115], [1.748, -0.108, 23.351], [8.334, 6.971, 18.924], [2.809, 0.959, 18.512], [0.341, 6.934, 19.708], [3.126, 5.664, 15.779], [9.439, -0.108, 23.297], [6.284, 4.993, 13.792], [5.475, 3.329, 19.716], [7.857, 6.812, 16.904], [6.996, -0.108, 23.348], [10.216, 2.579, 14.448], [4.19, -0.105, 23.296], [1.751, 3.396, 23.354], [0.317, 6.895, 21.82], [2.479, -0.476, 17.079], [1.265, 1.229, 14.581], [0.316, 3.392, 21.828], [6.447, 2.132, 13.788], [9.406, 5.145, 21.336], [9.444, 6.896, 23.289], [4.159, 5.14, 21.336], [2.901, 8.647, 22.917], [4.157, 1.647, 21.341], [5.564, 3.389, 21.827], [0.328, 3.439, 19.592], [6.681, 5.138, 21.537], [9.424, 5.124, 19.193], [6.449, 8.508, 17.151], [3.191, 6.039, 18.599], [4.214, 1.627, 14.14], [9.722, 9.513, 15.272], [7.745, -0.054, 15.025], [1.195, 8.813, 18.118], [2.568, -0.17, 13.368], [8.912, 1.412, 17.259], [5.574, 6.855, 19.756], [9.522, 3.321, 16.335], [3.979, 8.685, 18.163], [4.331, 7.137, 16.566], [8.255, 3.616, 19.065], [1.796, 2.719, 18.507], [7.704, 0.223, 12.445], [10.38, 3.428, 12.604], [5.039, 6.582, 10.491], [5.355, -0.157, 13.709], [9.224, 1.762, 19.294], [10.391, -0.021, 19.688], [2.417, 7.726, 19.401]]}, "run_times": ["melt and quench of 2 cells with the learned potential PET-MAD, 64 runs (163 atoms): 2,043 to 5,865 s each on 4 vCPUs (AMD EPYC, Intel Xeon).", "r²SCAN relaxation, 128 runs (163 atoms): 87 to 713 s each on 16 vCPUs (AMD EPYC, Intel Xeon).", "HSE06 single point, 4 runs (163 atoms): 634 to 851 s each on 16 vCPUs (AMD EPYC, Intel Xeon)."]}